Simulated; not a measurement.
{"formula": "Ta2CAs", "space_group": "P6_3/mmc", "property": "electric field gradients and quadrupole couplings", "method": {"name": "r²SCAN", "program": "dft", "known_error": "In our tests on 74 crystals, 83 quadrupole couplings of various elements lay typically 10% from the measured ones, and within 25% four times in five, though small ones can be far off."}, "notes": ["The gradients are for atoms at rest. Vzz is the tensor's principal value of largest size. A coupling is the size of eQVzz/h, for the isotope's tabulated quadrupole moment Q (Stone, IAEA, INDC(NDS)-0833, 2021).", "Spin–orbit coupling is left out, which can move the gradients at and beside Ta. In our tests it moved some heavy elements' by next to nothing, and Bi's in Bi₂Se₃ by over half."], "caution": "Some of these results are doubtful; see the notes after them.", "values": {"sites": {"Ta": {"Vzz_1e21_V_per_m2": 2.23, "asymmetry": 0.0, "isotope": "181Ta", "quadrupole_coupling_size_MHz": 171, "highest_NQR_line_MHz": 36.6}, "C": {"Vzz_1e21_V_per_m2": 0.13, "asymmetry": 0.0}, "As": {"Vzz_1e21_V_per_m2": -1.74, "asymmetry": 0.0, "Vzz_axis": "along c", "isotope": "75As", "quadrupole_coupling_size_MHz": 13.1, "highest_NQR_line_MHz": 6.55}}}, "structure": {"cell": {"a": 3.335, "c": 11.791}, "sites": [["Ta", "4f", "1/3", "2/3", 0.5938], ["C", "2a", 0, 0, 0], ["As", "2c", "1/3", "2/3", 0.25]], "relaxed_in": "r²SCAN", "starting_structure": "a calculated one, made by putting other elements into a structure from the Materials Project or the Crystallography Open Database and relaxing it with the learned potential PET-OMat"}, "ground_state": {"method": "r²SCAN", "program": "dft", "energy_above_hull_meV_per_atom": 0, "magnetic_order": "none"}, "notes_on_the_results": {"notes": ["By Löwdin's projections, As's p orbital along the axis of Vzz holds 1.30 electrons, and the two across it 1.24 each on average. These counts move charge from anions to cations, so they compare only between sites with like neighbours, and to about 0.03 electron. In our tests an imbalance of under 0.2 electron followed the gradient poorly.", "At Ta and C, a coarser mesh of k-points may change the gradient by up to a quarter, or by 0.04 × 10²¹ V/m² where it is small."]}, "run_times": {"this_property": ["r²SCAN single point with electric field gradients (8 atoms, 4,032 k-points): 9 s on 16 vCPUs (AMD EPYC).", "r²SCAN single point with electric field gradients (8 atoms, 2,166 k-points): 21 s on 4 vCPUs (AMD EPYC).", "r²SCAN single point (8 atoms, 1,125 k-points): 15 s on 4 vCPUs (AMD EPYC).", "Together these used 4.8 vCPU-minutes."]}}